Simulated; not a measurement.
{"formula": "Sr2AgAu6Si", "space_group": "C2/m", "property": "Mössbauer parameters", "of": {"nucleus": "197Au"}, "method": {"name": "r²SCAN", "program": "dft", "known_error": "Those of linear gold(I) were 11 to 38% too small, and those of square-planar gold(III) up to 1.9 mm/s off, most of all where the measured one is near zero."}, "notes": ["Spin–orbit coupling is left out, which can move the gradients at and beside Au. In our tests it moved some heavy elements' by next to nothing, and Bi's in Bi₂Se₃ by over half.", "The line was fitted to shifts from −1.47 to +2.45 mm/s, so one outside that range may be further off."], "values": {"sites": {"Au1": {"isomer_shift_mm_per_s": null, "quadrupole_splitting_mm_per_s": -2.59, "Vzz_1e21_V_per_m2": -24.4, "asymmetry": 0.15, "Vzz_axis": "at 21° to its shortest bond (to Si)"}, "Au2": {"isomer_shift_mm_per_s": null, "quadrupole_splitting_mm_per_s": -2.37, "Vzz_1e21_V_per_m2": -22.2, "asymmetry": 0.19, "Vzz_axis": "at 25° to its shortest bond (to Si)"}}}, "structure": {"cell": {"a": 12.174, "b": 5.642, "c": 8.743, "beta": 129.25}, "sites": [["Sr", "4i", 0.2694, 0, 0.8142], ["Ag", "2a", 0, 0, 0], ["Au", "4i", 0.2512, 0, 0.382], ["Au", "8j", 0.006, 0.2472, 0.275], ["Si", "2d", 0, 0.5, 0.5]], "relaxed_in": "r²SCAN", "starting_structure": "a calculated one from the Alexandria database"}, "ground_state": {"method": "r²SCAN", "program": "dft", "energy_above_hull_meV_per_atom": 103, "magnetic_order": "none"}, "notes_on_the_results": {"notes": ["The parameters are for atoms at rest. Velocities are for the γ ray of 77.3 keV. The splitting has the sign of eQVzz, for the ground level's tabulated quadrupole moment Q of +547 mb (Stone, IAEA, INDC(NDS)-0833, 2021). A site's number counts its element's sites in the structure's order.", "At Au1 the isomer shift comes out as +4.02 mm/s.", "At Au2 the isomer shift comes out as +3.55 mm/s.", "By Löwdin's projections in the DFT code, Au1's d orbitals hold 9.71 electrons, and dxy + dx²−y² − (dxz + dyz)/2 − dz² is +0.07, with z along the axis of Vzz; Au2's d orbitals hold 9.69 electrons, and dxy + dx²−y² − (dxz + dyz)/2 − dz² is +0.08, with z along the axis of Vzz. These counts move charge from anions to cations, so they compare only between sites with like neighbours, and to about 0.03 electron. A positive imbalance makes Vzz more positive, but uneven p orbitals, which aren't counted, often outweigh it.", "The isomer shift is against a source in Pt, from the density at the nucleus by a straight line that is fitted to the measured shifts of 12 sites. It misses those by nearly a fifth of their range, so the shift isn't given as a value."]}, "run_times": {"this_property": ["r²SCAN single point with electric field gradients (10 atoms, 1,792 k-points): 50 s on 16 vCPUs (Intel Xeon).", "r²SCAN single point with electric field gradients on a coarser k-mesh as a check (10 atoms, 864 k-points): 2.5 min on 4 vCPUs (Intel Xeon).", "r²SCAN single point (10 atoms, 384 k-points): 30 s on 16 vCPUs (Intel Xeon).", "Together these used 31 vCPU-minutes."]}}